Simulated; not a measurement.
{"property": "core-level binding energies and their shifts (XPS)", "surface": "hydroxylated hexagonal La₂O₃(0001), with 10.0 OH per nm²", "species": "HCOOH (formic acid), after a reaction on the surface. It is split into CHO2 (bonded to the surface's La) and H (bonded to the surface's O). Within the adsorbate 1 O–H bond opened. Within the slab 3 La–O bonds opened and 1 La–O bond formed.", "structure_from": "r²SCAN+rVV10 in our DFT code relaxed it, after a search with a learned potential. That search was for the whole adsorbate and met this product on the way, so other products may lie lower, and the barrier to it wasn't calculated. In that functional it lies at -1.88 eV from the clean slab and the free adsorbate.", "series": ["Core levels of the products of the adsorption of HCOOH on hydroxylated crystalline oxides, changing the oxide"], "slab": "The slab was cut from the bulk crystal, with 2 layers of five planes, of which the lowest is held. Water was split on it, at places that were sought with the learned potential PET-MAD and ranked in r²SCAN+rVV10. Its top layer is an oxyhydroxide, with one OH in twelve buried. Its back is bare and relaxed. Here its cell has 62 O, 36 La, 14 H and C in all, on 1.20 nm², which makes 0.83 of the added species per nm². The ending has many forms. This is the lowest that a search found in this cell, and an adsorbate may bring about a lower one. The clean face is metastable, as a rearranged form of a slab of 108 atoms lies about 0.2 eV lower in r²SCAN+rVV10.", "definition": "A binding energy is the energy that takes one electron out of that atom's core shell, with the other electrons relaxed and the nuclei held, as in the main line of an X-ray photoelectron spectrum (XPS). It counts from the clean face's vacuum level, with the substrate's own lines held where they are on the clean face, as spectra are aligned in practice. A measured spectrum counts from the sample's Fermi level, and so lies several eV lower, so it's the distances between the lines here, the substrate's included, that compare with one. A shift is this line less the other, so that a positive one is a higher binding energy. Its initial-state part is the change in the depth of the shell's Kohn–Sham level without a hole, and its final-state part is the rest, which is negative where the hole is better screened. Satellites, multiplets and vibrations are left out.", "method": "Plane-wave PAW DFT in VASP 6.6.1, in r²SCAN, HSE06 and PBEsol, all on that one structure, with a cutoff of 450 eV, real-space projectors, Gaussian smearing of 0.05 eV, the Γ point, and the Coulomb kernel cut off across the vacuum. The PAW files are O, La, H and C. Each energy is the difference of two self-consistent total energies, with and without the hole (ΔSCF). The hole is spherical and has no spin, and the rest of the core is frozen. The runs have no spin. The electron leaves the slab. Our own classical correction turns the thin slab, with a hole in every cell, into a thick solid with one hole. It treats the hole as a charge in a layered dielectric (after Komsa and Pasquarello, Phys. Rev. Lett. 110, 095505, 2013), whose permittivity is the slab's own answer to a field in r²SCAN. With a hole the bands' fillings are held, with few or no empty bands, so VASP's warnings of too few bands and of their order are expected. The energy is minimised until a step gains under 3 meV, or for at most 16 steps (twice, if those still gain over 30), in PBEsol from the ground state's orbitals, and then in each other functional from the last one's. That aims at the state which grows out of the ground state, though where the hole pulls an empty level down, electrons can drift into it. Charges are Bader's, from critic2, and count the hole's own. They're only a rough guide to a shift, since a hole makes its atom's basin swell, and the border between two atoms of one element moves easily. So a species' gain of Bader electrons overstates what the hole draws from the slab, most of all where its atom is bonded to the surface. A bond here is a distance within about 0.4 Å of the sum of two covalent radii.", "scale": "The calculation gives only differences, so each functional is made to match one measured line of each element, which no shift depends on: O 1s at 539.9 eV in H2O gas (as given by Ozaki et al., 2016); C 1s at 290.84 eV in CH4 gas (as given by Wang and Chong, 2025).", "known_errors": "Our lab check was on OH, water and small molecules on oxides, half of them on TiO₂. r²SCAN missed 14 measured shifts between two lines of one element in one sample by 0.30 eV on average, or 11% of their mean size (HSE06 by 0.31 eV and PBEsol by 0.29 eV), and by 1.1 at most, and had the right sign in 14 of the 14 of 0.2 eV or more. It missed 4 distances between lines of unlike elements by 0.34 eV on average, or 0.16% (HSE06 by 0.26 eV and PBEsol by 0.53 eV), and by 0.5 at most. That met our own marks. It had no case like this one, with such a species on this sort of substrate, so these values' errors may be larger. On the molecules by which we chose the PAW files, r²SCAN's shifts differed on average from those of all-electron PySCF, whose whole core relaxes, by 0.03 eV for O (2%; 8 molecules; 0.05 eV in the final-state part alone) and 0.05 eV for C (1%; 10 molecules; 0.03 eV in the final-state part alone). In tests on a few insulators and semiconductors, a line moved by 0.03 eV on average and 0.16 at most with the holes twice as far apart, at the same coverage (21 holes, in PBEsol); by 0.03 eV on average and 0.10 at most with a thicker slab (9 holes, in PBEsol); by 0.01 eV on average and 0.08 at most with a finer k-mesh (15 holes, in PBEsol); by 0.03 eV on average and 0.13 at most with a cutoff of 600 eV and exact projectors (9 holes, in r²SCAN). Between our thin slabs of one compound, the distance of the substrate's own lines from each other varies by up to about 0.4 eV (0.7 in SrTiO₃). No shift of a surface species from a free molecule was checked against measurements, and such a one also has the error of the face's vacuum level. The lines are for this coverage, and include the field of the species in the other cells. In three PBEsol tests outside metals, a quarter of the coverage moved a line by 0.14 to 0.37 eV, or 14 to 27% of the species' change to the vacuum level. A line also depends on its structure: bonds 0.02 Å shorter moved one molecule's Hf 4f by 0.22 eV.", "not_calculated": "La's line, which charge transfer splits in two.", "substrate": {"about": "Its own lines are of a hole on one atom near the clean slab's middle, which is only 6 Å under its outermost atoms, moved by their initial-state shifts to the mean of that element's atoms there.", "doubt": "The energy of the hole in O was slow to settle, so such a line, and the shifts from it, are less sure.", "binding_energy_eV": {"O 1s": {"r²SCAN": 532.08, "HSE06": 532.0, "PBEsol": 532.34}}, "standard_deviation_of_those_atoms'_levels_in_r²SCAN_eV": {"O": 0.11}, "electronic_permittivity_in_the_slab's_middle_in_r²SCAN": 4.2, "change_of_the_vacuum_level_from_the_clean_face's_in_r²SCAN_eV": 1.05}, "lines": [{"line": "O 1s", "atom": "O1", "which_is": "O in CHO2, bonded to C, and to La of the surface", "atoms_like_it_with_itself": 1, "bond_lengths_ang": {"C": [1.28], "surface La": [2.65]}, "hydrogen_bonds": ["accepted from O, 2.13 Å from the H", "accepted from O, 2.27 Å from the H", "accepted from O, 1.99 Å from the H"], "height_over_the_clean_face's_outermost_heavy_atom_ang": 0.9, "doubt": "Its energy was slow to settle, as La₂O₃'s is without a hole too, and so is a little less sure.", "binding_energy_eV": {"r²SCAN": 535.17, "HSE06": 535.08, "PBEsol": 535.29}, "shifts": [{"from": "the substrate's own line", "eV": {"r²SCAN": 3.09, "HSE06": 3.08, "PBEsol": 2.95}, "initial-state_part_in_r²SCAN_eV": 1.5, "final-state_part_in_r²SCAN_eV": 1.59}, {"from": "free HCOOH's O bonded to C", "eV": {"r²SCAN": -3.71, "HSE06": -3.79, "PBEsol": -3.68}, "initial-state_part_in_r²SCAN_eV": -1.73, "final-state_part_in_r²SCAN_eV": -1.98}], "in_r²SCAN": {"bader_charge_without_and_with_the_hole_e": [-1.3, -0.74], "species'_gain_of_bader_electrons_with_the_hole": 0.15, "correction_for_the_hole's_images_already_included_eV": 3.24}}, {"line": "C 1s", "atom": "C2", "which_is": "C in CHO2, bonded to H and 2 O", "atoms_like_it_with_itself": 1, "bond_lengths_ang": {"H": [1.11], "O": [1.24, 1.28]}, "height_over_the_clean_face's_outermost_heavy_atom_ang": 1.8, "doubt": "Its energy was slow to settle, as La₂O₃'s is without a hole too, and so is a little less sure.", "binding_energy_eV": {"r²SCAN": 291.98, "HSE06": 292.16, "PBEsol": 291.88}, "shifts": [{"from": "free HCOOH's C bonded to H and 2 O", "eV": {"r²SCAN": -3.75, "HSE06": -3.75, "PBEsol": -3.71}, "initial-state_part_in_r²SCAN_eV": -2.0, "final-state_part_in_r²SCAN_eV": -1.75}], "in_r²SCAN": {"bader_charge_without_and_with_the_hole_e": [1.67, 0.5], "species'_gain_of_bader_electrons_with_the_hole": 0.16, "correction_for_the_hole's_images_already_included_eV": 3.32}}, {"line": "O 1s", "atom": "O3", "which_is": "O in CHO2, bonded to C", "atoms_like_it_with_itself": 1, "bond_lengths_ang": {"C": [1.24]}, "hydrogen_bonds": ["accepted from O, 1.67 Å from the H"], "height_over_the_clean_face's_outermost_heavy_atom_ang": 1.8, "doubt": "Its energy was slow to settle, as La₂O₃'s is without a hole too, and so is a little less sure.", "binding_energy_eV": {"r²SCAN": 535.15, "HSE06": 535.08, "PBEsol": 535.26}, "shifts": [{"from": "the substrate's own line", "eV": {"r²SCAN": 3.07, "HSE06": 3.07, "PBEsol": 2.92}, "initial-state_part_in_r²SCAN_eV": 1.3, "final-state_part_in_r²SCAN_eV": 1.77}, {"from": "free HCOOH's O bonded to C", "eV": {"r²SCAN": -3.73, "HSE06": -3.8, "PBEsol": -3.7}, "initial-state_part_in_r²SCAN_eV": -1.93, "final-state_part_in_r²SCAN_eV": -1.8}], "in_r²SCAN": {"bader_charge_without_and_with_the_hole_e": [-1.24, -0.69], "species'_gain_of_bader_electrons_with_the_hole": 0.14, "correction_for_the_hole's_images_already_included_eV": 3.3}}, {"line": "O 1s", "atom": "O4", "which_is": "surface O bonded to H and 3 La", "atoms_like_it_with_itself": 1, "bond_lengths_ang": {"H": [1.0], "La": [2.41, 2.47, 2.51]}, "hydrogen_bonds": ["donated to O, 1.67 Å from the H"], "height_over_the_clean_face's_outermost_heavy_atom_ang": -0.8, "doubt": "Its energy was slow to settle, as La₂O₃'s is without a hole too, and so is a little less sure.", "binding_energy_eV": {"r²SCAN": 533.83, "HSE06": 533.8, "PBEsol": 533.91}, "shifts": [{"from": "the substrate's own line", "eV": {"r²SCAN": 1.75, "HSE06": 1.8, "PBEsol": 1.57}, "initial-state_part_in_r²SCAN_eV": 0.66, "final-state_part_in_r²SCAN_eV": 1.09}], "in_r²SCAN": {"bader_charge_without_and_with_the_hole_e": [-1.42, -0.88], "correction_for_the_hole's_images_already_included_eV": 2.94}}, {"line": "O 1s", "atom": "O5", "which_is": "surface O bonded to 5 La", "atoms_like_it_with_itself": 1, "bond_lengths_ang": {"La": [2.49, 2.5, 2.75, 2.82, 2.85]}, "height_over_the_clean_face's_outermost_heavy_atom_ang": -3.3, "doubt": "Its energy was slow to settle, as La₂O₃'s is without a hole too, and so is a little less sure.", "binding_energy_eV": {"r²SCAN": 531.81, "HSE06": 531.71, "PBEsol": 532.05}, "shifts": [{"from": "the substrate's own line", "eV": {"r²SCAN": -0.27, "HSE06": -0.29, "PBEsol": -0.29}, "initial-state_part_in_r²SCAN_eV": -0.11, "final-state_part_in_r²SCAN_eV": -0.16}], "in_r²SCAN": {"bader_charge_without_and_with_the_hole_e": [-1.41, -0.86], "correction_for_the_hole's_images_already_included_eV": 2.74}}, {"line": "O 1s", "atom": "O6", "which_is": "surface O bonded to H and 2 La", "atoms_like_it_with_itself": 1, "bond_lengths_ang": {"H": [0.96], "La": [2.41, 2.46]}, "height_over_the_clean_face's_outermost_heavy_atom_ang": 0.1, "doubt": "Its energy was slow to settle, as La₂O₃'s is without a hole too, and so is a little less sure.", "binding_energy_eV": {"r²SCAN": 534.08, "HSE06": 534.01, "PBEsol": 534.16}, "shifts": [{"from": "the substrate's own line", "eV": {"r²SCAN": 2.0, "HSE06": 2.01, "PBEsol": 1.82}, "initial-state_part_in_r²SCAN_eV": 0.55, "final-state_part_in_r²SCAN_eV": 1.45}], "in_r²SCAN": {"bader_charge_without_and_with_the_hole_e": [-1.35, -0.8], "correction_for_the_hole's_images_already_included_eV": 3.01}}], "agreement_of_the_functionals": {"shifts_whose_sign_they_agree_on": 8, "shifts_whose_sign_they_disagree_on": 0, "their_mean_span": "0.12 eV, or 5% of the shifts' mean size"}, "clean_face's_top_atoms'_binding_energies_in_r²SCAN_eV": ["O bonded to H and 2 La, 0.0 Å deep: 534.17", "O bonded to H and 3 La, 0.3 Å deep: 534.66", "O bonded to 4 La, 2.4 Å deep: 532.16", "O bonded to 6 La, 3.3 Å deep: 531.82", "O bonded to 5 La, 3.2 Å deep: 531.90"], "structure": {"about": "In Å, with z along the outward normal. The atoms with lines are numbered, and the rest of the species and the slab's nearest atoms follow.", "cell_ang": [[11.786, 0.0, 0.0], [-5.893, 10.207, 0.0], [0.0, 0.0, 25.0]], "atoms": ["O1 0.00 0.00 0.00", "C2 -0.84 0.12 0.96", "O3 -1.99 0.57 0.87", "O4 -2.40 0.98 -1.73", "O5 -2.39 -0.93 -4.20", "O6 -4.40 3.12 -0.80", "H -0.48 -0.23 1.95", "H -4.38 2.47 -0.09", "H -2.29 0.85 -0.74", "H 1.55 -1.18 -0.41", "H 1.62 1.04 -0.91", "H -0.25 2.24 -0.30", "H -5.90 4.94 -0.40", "H -0.59 -2.17 -0.85", "La -5.96 3.30 -2.64", "La -4.28 -0.10 -2.79", "La -2.35 3.46 -2.12", "La -0.33 0.00 -2.63", "La -2.34 1.04 -5.73", "La -4.29 -2.34 -5.73", "La -0.40 -2.32 -5.70", "O 1.85 1.15 -1.84", "O -6.25 5.28 -1.23", "O 2.13 -1.63 -1.04", "O -4.04 4.57 -3.33", "O -0.70 -2.24 -1.80", "O -0.26 2.93 -0.96", "O -6.36 1.04 -1.79", "O -4.28 -0.08 -6.48", "H -6.33 0.67 -0.90", "O -0.42 -0.07 -6.48"]}, "run_times": ["the ground state of a slab in VASP, in PBEsol and then r²SCAN and then HSE06, with its answer to a field (113 atoms): 6,110 s on 16 vCPUs (Intel Xeon).", "a core hole of a slab in VASP, in PBEsol and then r²SCAN and then HSE06, 6 runs (113 atoms): 1,716 to 5,120 s each on 16 vCPUs (AMD EPYC)."]}